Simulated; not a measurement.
{"formula": "SrCl2", "space_group": "Fm-3m", "property": "an error bar on a formation energy", "method": {"name": "BEEF-vdW's ensemble, starting from the crystal as relaxed in r²SCAN+rVV10", "program": "VASP 6.6.1", "settings": {"compare": "elements"}, "run_in": "BEEF-vdW", "as_run": ["Energies in BEEF-vdW, by VASP. Each spread is one standard deviation over its ensemble of functionals, with the structures and densities held.", "The crystal was relaxed again in BEEF-vdW, and its volume grew by 6.6%."], "by_quantity": ["formation energy: BEEF-vdW, with its ensemble's spread"], "in_general": "The crystal, its elements and competing phases are relaxed in BEEF-vdW, a trained functional with an ensemble of variants (Wellendorff et al., 2012). Of our 124 nonmagnetic compounds, 65% had a measured enthalpy within one spread. BEEF-vdW's formation enthalpies were 0.18 eV per atom too shallow for insulators, 0.12 for carbides, nitrides and borides, and about right for intermetallics. The spread misses errors that all variants share, as in NiO. VASP gives the energies, their parts, forces and stresses, and ASE makes the ensemble's members from the parts. Our own scripts step the structures to their minima, take differences between phases, and work out the members' spread and shares."}, "notes": ["Energies in BEEF-vdW, by VASP. Each spread is one standard deviation over its ensemble of functionals, with the structures and densities held.", "It wasn't set against any competing phase."], "values": {"formation_energy_in_BEEF-vdW_in_eV_per_atom": -2.703, "spread_of_the_formation_energy_over_BEEF-vdW's_ensemble_in_eV_per_atom": 0.223}, "structure": {"cell": {"a": 6.95}, "sites": [["Sr", "4a", 0, 0, 0], ["Cl", "8c", 0.25, 0.25, 0.25]], "relaxed_in": "r²SCAN+rVV10", "starting_structure": "a measured one from the Crystallography Open Database"}, "notes_on_the_results": {"notes": ["The crystal was relaxed again in BEEF-vdW, and its volume grew by 6.6%.", "Formation energy: −2.703 eV per atom, with a spread of 0.223, from fcc Sr (space group Fm-3m) and Cl₂ molecules."], "on_the_method": {"uncertainty_of_the_calculation": {"formation energy": "0.22 eV per atom"}}}, "run_times": {"this_calculation": ["VASP, BEEF-vdW single point, 2 runs (3 atoms): 10 s (4×4×4 k-mesh, light settings) and 18 s (6×6×6 k-mesh) on 16 vCPUs (AMD EPYC).", "The learned potential PET-OMat, finite-difference Hessian to precondition DFT's relaxation (3 atoms): 10 s on 4 vCPUs (AMD EPYC).", "VASP, BEEF-vdW relaxation (3 atoms, 4×4×4 k-mesh, 4 steps): 51 s on 16 vCPUs (AMD EPYC).", "VASP, BEEF-vdW single point with its error ensemble, 3 runs: from 16 s (1 atom, 2,000 k-points) to 2.6 min (2 atoms, 1 k-point) on 16 vCPUs, summing to 3.4 min.", "Together these used 76 vCPU-minutes."]}}